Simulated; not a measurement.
{"formula": "BaZn(CO3)F2", "space_group": "P6_3/m", "property": "quasiparticle band gap", "method": {"name": "G₀W₀ from r²SCAN with the DFT code's correction for the incomplete basis and the self-energy's off-diagonal terms, without phonons or spin–orbit coupling, but for the values that name the coupling", "program": "The DFT code, with the basis correction and the off-diagonal terms from", "known_error": "In our tests on 8 compounds of Zn, G₀W₀ from r²SCAN with the basis correction and the self-energy's diagonal alone missed 4 measured band gaps by 0.3 eV on average (by 11% in the median) and by 0.6 at worst, and was too wide in 3 and too narrow in 1. It lay from 0.13 eV below to 1.20 eV above the 4 measured optical gaps, which excitons can lower, and differed from them by 18% in the median. Spin–orbit coupling was included in those tests. This record also has the off-diagonal terms, which usually narrow the gaps of Zn's oxides. With them and with spin–orbit coupling, in 3 compounds of Zn, G₀W₀ from r²SCAN missed 3 measured band gaps by 0.2 eV on average (by 9% in the median) and by 0.3 at worst, and was too wide in 2 and too narrow in 1."}, "notes": ["For the gap with spin–orbit coupling, each band edge is moved as the coupling moves it in r²SCAN.", "Excitons absorb light below this gap: by some tens of meV in a covalent semiconductor, by up to several tenths of an eV in an oxide, and by 1 to 4 eV where molecular ions or separate groups, such as NO₂⁻ or VO₄³⁻, hold them."], "values": {"band_gap_eV": 8.53, "gap_type": "indirect", "valence_top_at": "M", "conduction_bottom_at": "Γ", "least_direct_gap_eV": 8.69, "least_direct_gap_at": "Γ", "numerical_error_eV": 0.25, "quasiparticle_weight_at_valence_top": 0.8, "quasiparticle_weight_at_conduction_bottom": 0.86, "gap_between_the_same_states_in_r²SCAN_eV": 5.79, "gap_between_the_same_states_with_bare_exchange_eV": 16.7, "band_gap_with_spin_orbit_eV": 8.53, "least_direct_gap_with_spin_orbit_eV": 8.69}, "structure": {"cell": {"a": 4.853, "c": 9.812}, "sites": [["Ba", "2b", 0, 0, 0], ["Zn", "2c", "1/3", "2/3", 0.25], ["C", "2d", "2/3", "1/3", 0.25], ["O", "6h", 0.3777, 0.1036, 0.25], ["F", "4f", "1/3", "2/3", 0.0456]], "relaxed_in": "r²SCAN", "starting_structure": "a measured one from the Crystallography Open Database"}, "ground_state": {"method": "r²SCAN", "program": "dft", "energy_above_hull_meV_per_atom": 0, "band_gap_eV": 5.78, "magnetic_order": "none"}, "notes_on_the_results": {"notes": ["In r²SCAN the valence-band top lies elsewhere, at Γ. G₀W₀ puts the band there 0.16 eV below its own top.", "On 32 k-points, with the screening and the empty bands cut off at 100 eV, G₀W₀'s gap is an unconverged 8.09 eV between the two states that form the edges with the basis correction, but before the bands mix. Extrapolating the mesh, from 18 and 32 points, changes that by −0.04 eV. The DFT code's own correction for the incomplete basis, taken from two further runs on that finer mesh, one without it and one with it and with the program's own choice of bands and screening cutoff, changes it by +0.58 eV. The self-energy's off-diagonal terms, which let the bands mix, are from one more run on that mesh, and change the gap by −0.10 eV. The numerical error is about ±0.25 eV, mostly from the basis. The basis's share of that error isn't measured for this crystal, but is taken as 40% of the correction, and at least 0.25 eV. That of the mixing isn't estimated, and is left out.", "Leaving out phonons usually makes so wide a gap wider than the real one, but G₀W₀ itself can fall short here, and the two errors then partly cancel: against measured gaps with the phonons' narrowing removed, G₀W₀ from r²SCAN (with an extrapolated basis) was 0.3 eV too narrow in MgO and 0.9 in LiF.", "Where r²SCAN mixes Zn's filled 3d levels into the valence top, the off-diagonal terms can undo part of that and raise the top, though no second code has checked by how much.", "The weights Z, the gaps between the same states and any remark on the bands' order are for the states before they mix.", "The compact d levels of Zn converge very slowly with the basis in GW, so where they form a band edge, the gap rests on the DFT code's correction for that basis, and may be off by a few tenths of an eV. Its accuracy isn't established for Zn, where the error may be larger.", "Spin–orbit coupling changes r²SCAN's gap by under 0.02 eV.", "The quasiparticle equation is linearised, but for the off-diagonal terms' effect, which is the difference between its roots with and without them. The weights Z are from the runs without the basis correction.", "The DFT code gives the quasiparticle levels and their correction for the basis, and our own scripts extrapolate them in k-points and interpolate them onto a denser mesh of k-points."]}, "run_times": {"this_property": ["G₀W₀@r²SCAN quasiparticle energies with their ground state, 2 runs (16 atoms, 512 bands, 100 eV screening cutoff): 28 s (18 k-points) and 45 s (32 k-points) on 4 vCPUs (AMD EPYC).", "r²SCAN single point with band energies, 2 runs (16 atoms, 75 k-points): 7 s (bands at 2 k-points) and 9 s (bands at 8 k-points) on 4 vCPUs (AMD EPYC).", "G₀W₀@r²SCAN quasiparticle energies without the basis correction, with their ground state (16 atoms, 32 k-points, 512 bands, 100 eV screening cutoff): 2.0 min on 4 vCPUs (Intel Xeon).", "G₀W₀@r²SCAN quasiparticle energies with the basis correction, with their ground state (16 atoms, 32 k-points, 334 bands, 101 eV screening cutoff): 2.0 min on 4 vCPUs (Intel Xeon).", "G₀W₀@r²SCAN quasiparticle energies with the basis correction and off-diagonal terms, with their ground state (16 atoms, 32 k-points, 334 bands, 101 eV screening cutoff): 53 s on 4 vCPUs (Intel Xeon).", "r²SCAN+SOC single point with band energies (16 atoms, 75 k-points, with a search for the band edges over many further k-points): 11 s on 16 vCPUs (AMD EPYC).", "Together these used 29 vCPU-minutes."]}}